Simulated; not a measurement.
{"formula": "CaIn6Bi", "space_group": "Cmmm", "property": "optical response and colour of a metal", "method": {"name": "r²SCAN", "program": "dft", "known_error": "In our tests on 21 metals, its reflectance near 633 nm missed the measured one by 4 percentage points in the median, but by 19 to 28 in copper, TiN and AuAl₂, and in an earlier test by 38 in VN."}, "notes": ["The spectrum is that of independent particles, without local fields or spin–orbit coupling. The free electrons' damping isn't calculated, but taken as 0.1 eV. The transitions between bands are smeared by 0.1 eV, and their lifetimes, which would smooth peaks and dips, are left out.", "A reflectance is a flat surface's at normal incidence, and the colour is that of its mirror reflection in daylight. They and ε are means over polarisations. The film is free-standing and has that mean ε, and the sunlight is AM1.5G. The sphere is far smaller than the wavelength, and a value for a range is a mean over photon energy.", "The lowest plasmon is taken as the first energy at which ε₁ rises through zero with an ε₂ under 2, or under 5 if that zero is sharp. The strongest peak of energy loss can lie far higher. Over 8 eV ε₁ often grazes zero, so the plasmon can be many eV wide, and another zero could have counted. Its energy hasn't been tested against measurement."], "structure": {"cell": {"a": 6.962, "b": 11.237, "c": 5.634}, "sites": [["Ca", "2a", 0, 0, 0], ["In", "4e", 0.25, 0.25, 0], ["In", "4h", 0.2844, 0, 0.5], ["In", "4j", 0, 0.2189, 0.5], ["Bi", "2b", 0.5, 0, 0]], "relaxed_in": "r²SCAN", "starting_structure": "a calculated one from the Alexandria database"}, "values": {"unscreened_plasma_energy_of_free_electrons_eV": 6.02, "least_unscreened_plasma_energy_over_polarisations_eV": 5.77, "polarisation_of_plasmon_and_onset": "none, as they are those of the mean ε", "lowest_plasmon_eV": 11.3, "interband_onset_eV": null, "reflectance_percent": {"450 nm": 78, "550 nm": 82, "633 nm": 82, "650 nm": 82}, "permittivity_at_633_nm": {"ε1": -29, "ε2": 21}, "interband_ε2": {"0.5 eV": 173, "0.75 eV": 101, "1 eV": 76, "1.25 eV": 51, "1.5 eV": 31, "2 eV": 20, "3 eV": 7.8, "5 eV": 2.6}, "plasmonic_quality_−ε1/ε2_at_633_nm": 1.4, "colour_CIELAB": {"L*": 93, "a*": -1, "b*": 2, "C*": 2}, "sunlight_absorbed_by_an_opaque_piece_percent": 18, "daylight_through_a_10_nm_film_percent": 17, "width_of_hyperbolic_range_eV": 0.0, "absorption_of_a_small_sphere_in_water_um2_per_um3": {"400 to 700 nm": 8.6, "700 to 1350 nm": 1.7}, "mean_interband_ε2_from_800_to_2500_nm": 79}, "ground_state": {"method": "r²SCAN", "program": "dft", "energy_above_hull_meV_per_atom": 108, "magnetic_order": "none"}, "notes_on_the_results": {"notes": ["The free electrons' plasma energy is 6.02 eV (6.2 along a, 5.8 along b and 6.1 along c). With the transitions between bands, the lowest plasmon lies at 11.30 eV, where the mean ε₁ rises through zero and ε₂, with the free electrons' part, is 0.16.", "The mean ε₂ of the transitions between bands is already over 1 at 0.3 eV, the lowest energy that is looked at, so no onset is given. A clear window, in which it stays under 1 just above the plasmon, is looked for only where the plasmon lies under 5 eV.", "At 633 nm, depending on the polarisation, it reflects 82% along a, 80% along b and 83% along c, a contrast of 3 points.", "The absorption of a small sphere of it in water has no strong, clear peak between 0.5 and 5 eV, but rises to 128 μm² per μm³ by 5 eV. The sphere's plasmon needs ε₁ near −3.5 and a small ε₂."]}, "run_times": {"this_property": ["r²SCAN single point with independent-particle optics (8 atoms, 256 k-points, 64-point k-mesh for the optics, 120 bands, k·p interpolation between the k-points): 2.4 min on 4 vCPUs (Intel Xeon)."]}}